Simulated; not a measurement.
{"formula": "NiZn", "space_group": "P4/mmm", "property": "Seebeck coefficient against doping and temperature", "of": {"carriers": "holes"}, "method": {"name": "Boltzmann equation at a constant relaxation time, on HSE06's bands with spin–orbit coupling, as our own script fitted them to its levels and r²SCAN's", "program": "The DFT code and BoltzTraP2 26.3.1", "known_error": "In our tests on five undoped semimetals at 300 K, it had the wrong sign in two, and missed the measured coefficients by 8 to 79 μV/K, while it gave another, Fe₂VAl, a false gap of about 1 eV. In later tests with the DFT code on ScAs and WSi₂, whose bands overlap by over 1 eV, it had the right signs, and missed their small coefficients by up to 7 μV/K. Our only test on a doped crystal whose bands overlap by over 0.1 eV in r²SCAN was Cu₃SbSe₄, which is really a semiconductor, and there it missed measured coefficients by up to 370 μV/K."}, "notes": ["Each mass is that of one parabolic band with as many holes and the same conductivity or Seebeck coefficient. Those are of the holes alone, and count the undoped crystal's own among them. The Seebeck mass is null where no such band was found.", "The values without an axis are for grains of all orientations side by side.", "While one sign of carrier conducts, the coefficient depends on how the relaxation time changes with energy, and not on its length. The second set of values has scattering in proportion to the density of states, which in doped crystals missed measurements by more, nearly always falling short, and sometimes had the wrong sign. Among undoped semimetals it had the measured sign in CoSi, NbP, NbAs, TaAs and ScAs, but on r²SCAN's bands not in Fe₂VAl.", "Doping only moves the Fermi level in the static crystal's bands, which is crude at 10²¹ per cm³. Phonon drag and polarons are left out, and whether the crystal can be so doped or so heated isn't calculated."], "caution": "Some of these results are doubtful; see the notes after them.", "structure": {"cell": {"a": 2.692, "c": 3.192}, "sites": [["Ni", "1a", 0, 0, 0], ["Zn", "1d", 0.5, 0.5, 0.5]], "relaxed_in": "r²SCAN", "starting_structure": "a measured one from the Crystallography Open Database"}, "values": {"seebeck_coefficient_microvolt_per_K": null}, "ground_state": {"method": "r²SCAN", "program": "dft", "energy_above_hull_meV_per_atom": 0, "magnetic_order": "none"}, "notes_on_the_results": {"notes": ["The fit to HSE06's levels misses by more than our check allows. The interpolation misses further points by about 32 meV, which is more than our check allows. So the figures are only a guide, and aren't counted as this crystal's values.", "The bands are r²SCAN's, corrected by a fit to HSE06's own levels at 90 k-points. Near the edges the fit misses a point that is left out of it by about 148 meV, on average.", "The bands have an overlap of 7.67 eV, against an overlap of 6.50 eV in r²SCAN with spin–orbit coupling. A narrow gap or an overlap can change much with the method, and these results with it.", "Within 0.3 eV of their top, the valence bands have maxima at A (one valley). Valleys with a barrier of under 15 meV between them count as one.", "BoltzTraP2 interpolated the bands from 688 k-points that symmetry leaves distinct, and misses further points in and around the overlap by about 32 meV.", "If the real crystal has a gap, even HSE06 may leave it too narrow or closed, since the structure was relaxed without one, which can move the bonds that set it.", "The undoped crystal's own electrons and holes change the coefficient by 10 μV/K or more up to 10²¹ per cm³ at 300 K, up to 10²⁰ at 600 K and up to 10²¹ at 900 K, and the second set's often at heavier doping and lower temperature too. Those values, of which some even have their sign reversed, hang on the overlap, and on giving electrons and holes the same relaxation time.", "The undoped values hang on the overlap, and the coefficient above all on the assumption that electrons and holes have the same relaxation time.", "No doping that was calculated gives the coefficient the carriers' own sign, so they have no power factor.", "The remaining notes are on the crystal's structure and ground state.", "Its volume ends 5% smaller than in the measured structure from which it began, which is beyond the usual error."]}, "run_times": {"this_property": ["r²SCAN+SOC single point with band energies, 6 runs (2 atoms, 2,178 k-points): from 14 s (bands at 63 k-points) to 25 s (bands at 286 k-points) on 4 vCPUs, summing to 1.9 min.", "Gaussian-process model of a hybrid's correction to the bands, 4 runs: 1 s each on 4 vCPUs (AMD EPYC), summing to 4 s.", "HSE06+SOC single point with band energies, 2 runs (2 atoms, 384 k-points, light settings): 87 s (bands at 8 k-points) and 4.0 min (bands at 28 k-points) on 16 vCPUs (AMD EPYC).", "BoltzTraP2, band interpolation and Boltzmann transport (2 atoms, 10 bands, 688 irreducible k-points): 27 s on 4 vCPUs (AMD EPYC).", "BoltzTraP2, band interpolation and search for valleys (2 atoms, 10 bands, 688 irreducible k-points): 13 s on 4 vCPUs (AMD EPYC).", "Together these used 97 vCPU-minutes."]}}